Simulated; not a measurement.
{"fragment": "AlH2(N(CH3)2)", "formula": "AlC2H8N", "face": "Mo(110)", "about": "Part of a network of reactions for the thermal atomic layer deposition of Mo on itself. The slab was cut from the crystal at rev-vdW-DF2's lattice (a = 3.149 Å), and is 6.7 Å thick, with its lowest 50% of atoms held. In rev-vdW-DF2's tests of this slab with Cl, CO and an adatom, a finer k-mesh than the energies' moved an energy of adsorption by up to 0.03 eV (1.5%), a wider cell (where the site was the same) by 0.02 eV (0.8%), and more held layers by 0.02 eV (0.9%), where the percentages are of those energies' mean size. ", "method": "Plane-wave PAW DFT. rev-vdW-DF2 made the structures and vibrations, from starts that learned potentials proposed, and r²SCAN+rVV10, optB88-vdW and RPBE are single points on those structures. optB88-vdW is close kin to rev-vdW-DF2, so their agreement shows little, and RPBE has no dispersion, so it binds large fragments too weakly. A star marks what is adsorbed. Each fragment is alone in its cell on a clean face, where a film that grows is crowded and rough. Energies are electronic, with no zero-point energy unless they say so. The slab is Mo64, with its lowest 32 atoms held, in a cell of 1.12 nm² by 25 Å, with a dipole correction. Its k-mesh is 2×2 shifted for structures and 3×3 for energies, which are extrapolated from a Gaussian smearing of 0.2 eV. Each energy had a search for lower electronic states. rev-vdW-DF2's also tested for a magnet, and the other methods have spin only where it found one. Free molecules and solids were relaxed in rev-vdW-DF2 too, in cells and meshes of their own, and each method has one cutoff for them and the slab. Atoms count as bonded within 1.22 times the sum of their covalent radii plus 0.1 Å, and hollows of different stacking aren't told apart. Wavenumbers are with the slab held still, so by the reduced mass the stretch of a bond to one of its atoms is too low, by up to about half where that atom is much the lighter.", "search": "The learned potential PET-MAD relaxed 112 starts, which were made by docking it at random sites. It then tried 64 changes to the lowest. Another learned potential relaxed 144 more starts. DFT relaxed 5 of the proposed structures.", "known_errors": ["Against 9 binding energies of H, O and small molecules on Ru, Rh and Ir, derived from measurements, the mean absolute error was 0.33 eV (29% of the mean size) in rev-vdW-DF2, 0.49 (43%) in r²SCAN+rVV10, 0.33 (29%) in optB88-vdW and 0.29 (25%) in RPBE. In rev-vdW-DF2, all of them were too strong. RPBE's error is mostly that of NH₃ and two alkanes, which it binds too weakly or not at all. In rev-vdW-DF2, 7 differences between them of over 0.2 eV (0.61 on average) were 25% off, and 100% had the right sign. So rev-vdW-DF2 missed our pass mark (0.2 eV and 25%, with differences under 50% off and 85% right in sign). Trends between faces are barely tested. No measured case had a halogen, a precursor or a large ligand, or was on Mo or a compound.", "In all 26 whole reactions that were checked against tabulated enthalpies (of metal halides, carbonyls and RuO₄), all four methods put the way from the gaseous precursor to the film too far uphill, by a mean 1.6 to 1.9 eV a molecule (47% to 57% of the mean size). Their spread doesn't show this error, and how it's shared among the steps is unknown.", "A random 75 early fragments were searched again, about three times as hard and from another seed. In rev-vdW-DF2 that found a state over 0.1 eV lower (3% of a mean formation energy) in 6 of them, by at most 0.8 eV. The larger ones among them had had about 50 to 65 starts on PET-MAD, where later ones have 112."], "first_starts_that_became_something_else_on_PET-MAD": {"AlH(N(CH3)2)* + H*": 41, "Al(N(CH3)2)* + 2 H*": 35}, "adsorption_energy_eV": {"reaction": "AlH2(N(CH3)2)(g) → AlH2(N(CH3)2)*", "rev-vdW-DF2": -3.18, "r²SCAN+rVV10": -3.58, "optB88-vdW": -3.07, "RPBE": -1.98, "range": "1.60 eV, 54% of their mean size (0.51 eV without RPBE)", "signs": "agree"}, "formation_energy_eV": {"reaction": "Al(solid) + 2 CH4(g) + NH3(g) → AlH2(N(CH3)2)* + 1.5 H2(g)", "rev-vdW-DF2": -0.81, "r²SCAN+rVV10": -0.83, "optB88-vdW": -0.92, "RPBE": 0.78, "range": "1.70 eV, 204% of their mean size (0.11 eV without RPBE)", "signs": "differ, but only by RPBE's"}, "desorption": {"about": "Whole, by detailed balance with an ideal gas, assuming that every collision sticks with no barrier, on 15 sites a nm². It may react sooner. The adsorbate's atoms vibrate harmonically on a rigid slab, with imaginary modes and those under 50 cm⁻¹ raised to that, which understates the entropy of what is loosely bound.", "°C": [200, 300, 400], "rev-vdW-DF2_zero_point_change_on_adsorbing_eV": 0.02, "free_energy_of_adsorption_at_10_Pa_eV": {"rev-vdW-DF2": [-1.8, -1.52, -1.24], "r²SCAN+rVV10": [-2.2, -1.92, -1.64], "optB88-vdW": [-1.7, -1.42, -1.14], "RPBE": [-0.61, -0.33, -0.05]}, "log10_rate_constant_per_s": {"rev-vdW-DF2": [-15.2, -9.5, -5.4], "r²SCAN+rVV10": [-19.5, -13.0, -8.4], "optB88-vdW": [-14.1, -8.5, -4.6], "RPBE": [-2.5, 1.1, 3.5], "range": [17.0, 14.1, 11.9], "range_without_RPBE": [5.4, 4.5, 3.8]}}, "in_rev-vdW-DF2": {"bonded": "Al to 4 Mo; N to 1 Mo; H to 1 Mo (×2)", "bonds_to_the_slab_Å": {"Al1–Mo(s)": [2.57, 2.57, 2.73, 3.28], "N6–Mo(s)": [2.39], "H11–Mo(s)": [1.85], "H12–Mo(s)": [1.85]}, "own_bonds_Å": {"Al1–N6": 1.9, "C2–N6": 1.47, "N6–C7": 1.47, "Al1–H11": 1.79, "Al1–H12": 1.79}, "bader_charge_e": -0.25, "bader_charges_e": {"Al1": 1.67, "C2": 0.31, "N6": -1.33, "C7": 0.31}, "work_function_eV": {"clean": 4.84, "with_it": 4.07}, "d_band_centre_of_the_bonded_atoms_when_clean_eV": -0.21, "largest_move_of_a_slab_atom_Å": 0.16, "wavenumbers_cm-1": "83 99 143 160 206 236 257 273 314 325 343 368 413 545 915 1013 1051 1062 1077 1110 1115 1203 1373 1385 1392 1398 1406 1420 1429 1443 2858 2861 2909 2911 2984 2985", "poses_and_their_eV_above_it_on_the_structures_mesh": [["Al to 4 Mo; N to 1 Mo; H to 1 Mo (×2)", 0.0], ["Al to 3 Mo; N to 1 Mo; H to 1 Mo (×2)", 0.02], ["Al to 3 Mo; H to 1 Mo (×2)", 0.14], ["Al to 3 Mo; N to 1 Mo; H to 1 Mo", 0.14]], "structure_Å": "Al1 0.00 0.00 1.99; C2 -2.67 0.43 3.11; H3 -3.59 1.01 2.90; H4 -2.81 -0.60 2.73; H5 -2.54 0.38 4.21; N6 -1.50 1.06 2.49; C7 -1.29 2.37 3.11; H8 -0.38 2.85 2.73; H9 -1.20 2.27 4.21; H10 -2.15 3.05 2.90; H11 1.13 1.38 1.87; H12 -0.93 -1.53 1.87; Mo(s) -1.61 1.14 0.10; Mo(s) -0.60 -1.57 0.05; Mo(s) 1.28 1.09 0.05; Mo(s) 2.15 -1.52 0.03"}, "run_times": ["a search for a fragment's poses with the learned potential PET-MAD (76 atoms): 316 s on 16 vCPUs (AMD EPYC).", "relaxations with a learned potential, and not DFT (76 atoms): 8 s on one shared H100.", "rev-vdW-DF2 relaxation of a slab, 6 runs (64 to 76 atoms): 29 to 320 s each on 16 vCPUs (AMD EPYC, Intel Xeon).", "rev-vdW-DF2 single point on a slab, with a search for lower electronic states, 4 runs (64 to 76 atoms): 20 to 389 s each on 16 vCPUs (AMD EPYC).", "r²SCAN+rVV10 single point on a slab, with a search for lower electronic states, 2 runs (64 to 76 atoms): 166 to 180 s each on 16 vCPUs (AMD EPYC).", "optB88-vdW single point on a slab, with a search for lower electronic states, 2 runs (64 to 76 atoms): 41 to 52 s each on 16 vCPUs (AMD EPYC).", "RPBE single point on a slab, with a search for lower electronic states, 2 runs (64 to 76 atoms): 45 to 57 s each on 16 vCPUs (AMD EPYC).", "rev-vdW-DF2 force constants of an adsorbate by finite differences in the DFT code, 2 runs (76 atoms): 1,032 to 1,735 s each on 16 vCPUs (Intel Xeon)."]}